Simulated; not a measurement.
{"formula": "Sr2Cu4GaSi3", "space_group": "P-4m2", "property": "orbital make-up of the electronic states", "method": {"name": "r²SCAN, with Löwdin's projections of the states", "program": "our DFT code", "known_error": "In our tests on 61 crystals, our DFT code and VASP agreed within 0.05 eV on a centre and 1 point on a share nine times in ten, but another choice of orbitals often changes a share by 10 to 60% of itself, and typically moves a centre by 0.1 eV, or by 0.3 for an early metal's d and 0.7 for a metal's p."}, "notes": ["Our DFT code projects the states on free atoms' orbitals, made orthogonal by Löwdin's method, and our own script averages over energy, so counts and shares are approximate.", "A shell's centre is the mean energy of the middle 80% of its filled states, over all its element's atoms, and its marks are the means around their 10% and 90% points. Its count includes its share of the bonds, so a formally empty shell has one too.", "Energies are from the Fermi level, and states are counted down to −12 eV, or −17 for Ga 4s, Ga 4p and Si 3p. A shell may have gaps between its marks, so its centre is a mean and needn't be a level. Weight in a distant band can pull a mark far out, and the centre too.", "Densities of states are of both spins, and are converged to about 5%, except beside narrow peaks and in dips. Those at the Fermi level are averaged over about 0.1 eV, so beside a steep edge they take in its tail.", "The rest of the states lies in shells that aren't named, such as most elements' outer s, or in no orbital, as between the atoms. Most metals' empty p shells aren't projected on, so their neighbours' counts and shares take in part of that weight.", "The empty d shell of Sr is projected on for the shares, and not for the counts.", "The d shell of Sr is wide enough to take in part of the neighbours' states, so its weight at the Fermi level can be too high."], "structure": {"cell": {"a": 4.165, "c": 10.097}, "sites": [["Sr", "2g", 0, 0.5, 0.2452], ["Cu", "1a", 0, 0, 0], ["Cu", "1b", 0.5, 0.5, 0], ["Cu", "2g", 0, 0.5, 0.633], ["Ga", "1c", 0.5, 0.5, 0.5], ["Si", "1d", 0, 0, 0.5], ["Si", "2g", 0, 0.5, 0.8775]], "relaxed_in": "r²SCAN", "starting_structure": "a calculated one from the Alexandria database"}, "values": {"filled_shells": {"Cu 3d": {"electrons_per_atom": 9.7, "centre_eV": -3.48, "lower_mark_eV": -4.3, "upper_mark_eV": -2.5}, "Ga 4s": {"electrons_per_atom": 1.4, "centre_eV": -6.27, "lower_mark_eV": -9.6, "upper_mark_eV": -1.7}, "Ga 4p": {"electrons_per_atom": 2.5, "centre_eV": -3.0, "lower_mark_eV": -8.0, "upper_mark_eV": -0.4}, "Si 3p": {"electrons_per_atom": 3.5, "centre_eV": -2.74, "lower_mark_eV": -5.4, "upper_mark_eV": -0.5}}, "states_at_the_fermi_level_per_eV_per_atom": 0.39, "mean_states_per_eV_per_atom_in_ranges_from_the_fermi_level": {"−1.5 to 0 eV": 0.48, "−0.3 to 0 eV": 0.41, "0 to 0.3 eV": 0.36, "0 to 1.5 eV": 0.31}, "shares_at_the_fermi_level_percent": {"Si 3p": 40, "Sr 4d": 21, "Cu 3d": 14, "Ga 4p": 10, "Ga 4s": 2, "the rest": 13}, "states_at_the_fermi_level_per_eV_per_atom_of_its_element": {"Sr 4d": 0.41, "Cu 3d": 0.14, "Ga 4s": 0.08, "Ga 4p": 0.4, "Si 3p": 0.51}}, "ground_state": {"method": "r²SCAN", "program": "our DFT code", "energy_above_hull_meV_per_atom": 57, "magnetic_order": "none"}, "notes_on_the_results": {"notes": ["Within 1.5 eV of the Fermi level the density of states, per eV and atom and averaged over about 0.1 eV, is highest (0.59) at −1.10 eV. Within 1.5 eV of the Fermi level it is lowest (0.21) at the upper end of that range."]}, "run_times": {"this_property": ["Our DFT code, r²SCAN single point with density of states, 2 runs (10 atoms, 324 k-points, 1,792-point k-mesh for the density of states): 31 s each on 16 vCPUs (AMD EPYC).", "Of these, the runs added for the analysis of the shells (methods run: r²SCAN) used 8.3 vCPU-minutes.", "Of these, the runs added for the analysis of the Fermi level (methods run: r²SCAN) used 8.3 vCPU-minutes.", "A calculation may also rest on runs that weren't added for it."]}}